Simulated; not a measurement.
{"formula": "Sr2ScNbO6", "space_group": "C2/m", "property": "electronic permittivity and Born charges", "method": {"name": "HSE06 perturbation theory, with the ions held, on the structure from r²SCAN", "program": "dft", "known_error": "In our tests of HSE06 on 19 crystals without moments, the electronic permittivity was typically 2% from the measured one, and at worst 35% too low."}, "notes": ["The indices and the reflectance, at normal incidence, hold well below the gap and above the vibrations, and the polarisability is by Clausius and Mossotti's relation. A single permittivity is a mean over directions, and the single index and the reflectance follow from the mean electronic permittivity. The principal indices are listed lowest first, and the birefringence is their spread.", "Tensors have x along a and y in the plane of a and b, and a Born tensor is that of the atom at its site's listed position, with a row for each direction of the field. An element's sites are numbered in the structure's order.", "The structure's stability wasn't tested in HSE06.", "The remaining notes are on the crystal's structure and ground state.", "In a wide-gap oxide of Ti, V, Nb, Ta, Mo or W, the gap in r²SCAN is typically 0 to 15% below the measured edge of absorption, by our tests."], "caution": "Some of these results are doubtful; see the notes after them.", "structure": {"cell": {"a": 9.852, "b": 5.699, "c": 5.731, "beta": 125.46}, "sites": [["Sr", "4i", 0.2498, 0, 0.7438], ["Sc", "2a", 0, 0, 0], ["Nb", "2d", 0, 0.5, 0.5], ["O", "4i", 0.2569, 0, 0.1907], ["O", "8j", 0.0355, 0.2555, 0.2926]], "relaxed_in": "r²SCAN", "starting_structure": "a calculated one from the Open Quantum Materials Database"}, "values": {"electronic_permittivity": 4.22, "refractive_index": 2.05, "principal_refractive_indices": [2.049, 2.051, 2.061], "birefringence": 0.012, "reflectance_below_the_gap": 0.119, "electronic_polarisability_Å3_per_formula_unit": 16.2, "electronic_permittivity_tensor": [[4.22, 0, -0.02], [0, 4.2, 0], [-0.02, 0, 4.23]], "born_charges_e": [{"site": "Sr", "mean": 2.5, "tensor": [[2.49, 0, -0.01], [0, 2.49, 0], [-0.12, 0, 2.53]]}, {"site": "Sc", "mean": 4.75, "tensor": [[4.71, 0, -0.41], [0, 4.7, 0], [0.4, 0, 4.83]]}, {"site": "Nb", "mean": 6.87, "tensor": [[6.98, 0, 0.23], [0, 6.78, 0], [-0.28, 0, 6.83]]}, {"site": "O1", "mean": -2.77, "tensor": [[-3.44, 0, -1.32], [0, -1.77, 0], [-1.32, 0, -3.1]]}, {"site": "O2", "mean": -2.77, "tensor": [[-2.45, 0.89, 0.71], [0.93, -3.23, -1.04], [0.69, -1.03, -2.63]]}]}, "ground_state": {"method": "r²SCAN", "program": "dft", "energy_above_hull_meV_per_atom": 0, "magnetic_order": "none"}, "notes_on_the_results": {"notes": ["Those differ slightly, which adds to the error of any difference between the runs, and can by itself fail a check.", "The field's first k-mesh was too coarse, so HSE06's response is from a finer one."]}, "run_times": {"this_property": ["HSE06 single point (10 atoms, 24 k-points): 9 s on 16 vCPUs (AMD EPYC).", "HSE06 DFPT permittivity and Born charges with their ground state (10 atoms, 24 k-points): 3.5 min on 16 vCPUs (AMD EPYC).", "HSE06 DFPT permittivity and Born charges with their ground state (10 atoms, 4×4×4 k-mesh, further k-points of its own for the field's response): 43 s on 16 vCPUs (AMD EPYC).", "Together these used 69 vCPU-minutes."]}}